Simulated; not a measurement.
{"material": "amorphous Ho₁O₀.₉₁N₀.₃₉ on Si", "family": "amorphous insulators on silicon, germanium and other cubic channels", "design": {"channel": "Si", "host": "Ho", "guest": null, "share": 0.4, "nitrogen": 0.3}, "what": "one periodic stack of amorphous Ho₁O₀.₉₁N₀.₃₉ and Si(001), with two interfaces", "formula": "Ho49N23O55Si88", "method": "A stack is periodic, with two abrupt interfaces on Si(001), and has no native oxide, interlayer, hydrogen or fixed charge. The insulator has just enough extra anions to take the electrons of the faces' cut bonds. The insulator was melted and quenched between the faces by the learned potential PET-MAD, with every mass set to 25 u, under restraints that keep the channel whole, its back bonds free of anions, the anions apart and the film unpolarised. Then r²SCAN relaxed it for up to about eight steps at one k-point, with the channel's inner planes held, and lined up the two sides by the potentials at their atoms. The insulator's edges are medians over 6 cells of the glass alone, which PET-MAD quenched and r²SCAN relaxed. They are from PBE0 with 1/ε∞ of exact exchange, in one snapshot of PET-MAD's zero-point and 300 K vibrations. The channel's edges are HSE06's at r²SCAN's lattice, with the valence edge raised as spin–orbit coupling raises r²SCAN's. The code is our DFT code, but for the channel's lattice and spin–orbit shift and the glass's ε∞, which are VASP's.", "check_against_measurements": {"summary": "This method failed its check, against internal photoemission from one group on 12 channels and photoemission from seven groups on silicon. Between channels, a change in the insulator's conduction edge over the channel's valence edge was 0.68 eV off (root mean square), where 0.5 was allowed and predicting no change gives 0.70. A change of insulator was 0.69 eV off for electrons, against 0.64, and 0.87 for holes, against 0.92. Without silica, both were about twice as far off as predicting no change. Against internal photoemission, the conduction edges of insulators other than silica lay 0.5 eV too low on silicon, on average, and 0.5 eV too high on germanium. Barriers for holes were 0.7 eV too high on average, and Al₂O₃'s and HfO₂'s on silicon 0.9 to 2.3 eV too high. Nine of the alloy channels weren't compared, SiGe among them. The channel's gap, which the barrier for electrons subtracts, is unchecked, as are the density, the permittivity and the bonds.", "properties": {}}, "known_limit": "Where our DFT code holds a lanthanide's 4f shell in the core, it uses pslibrary's PAW files with an added f projector. That projector was set by agreement with VASP, so a repeat in VASP isn't wholly independent.", "caveats": ["The potential feels no long-range field, and it sets where the ions near the interface end up, and so the interface's dipole. Melting eight pairs again in r²SCAN moved their mean barriers by up to 0.7 eV, and the standard errors leave that out.", "A stack has a gap if r²SCAN gives it over 0.3 eV at its one k-point. The others are averaged in, and the mean is unsound if they are the majority.", "The learned potential treated Ho as Y. DFT has Ho with its 4f shell in the core, so the edges leave out any 4f levels.", "By our own rule, a cell is partly crystallised if its cations' strongest Bragg peak is over half a perfect crystal's. Glassy ones have 0.15 to 0.4 of it, and some lie between.", "The hybrid's gaps of these glasses can miss those of real films by about 2 eV either way. Silica's is 9.9 eV against a measured 8.9 (Afanas'ev and Stesmans, 2000)."], "this_stack": {"electron_barrier_ev": 0.568, "hole_barrier_ev": 1.746, "r2scan_gap_at_one_k_point_ev": 1.086}, "mean_of_all_stacks": {"electron_barrier_ev": 0.949, "hole_barrier_ev": 1.363, "percent_with_a_gap": 80.0}, "partly_crystallised": false, "strongest_bragg_peak_of_the_cations": 0.32, "mean_atom_of_the_channel_faces": {"bonds_to_insulator_anions": 2.0, "bonds_to_insulator_cations": 0.0, "bonds_along_the_face": 0.0, "share_with_under_four_bonds": 0.062}, "largest_force_left_ev_angstrom": 0.054, "quench_ps": 13.8, "structure_from_learned_potential": {"lattice_angstrom": [[10.88, 0.0, 0.0], [0.0, 10.88, 0.0], [0.0, 0.0, 32.74]], "sites_fractional": [["Si", 0.9816, 0.9828, 0.4131], ["Si", 0.2699, 0.2846, 0.4193], ["Si", 0.9827, 0.4816, 0.4157], ["Si", 0.2654, 0.7651, 0.4218], ["Si", 0.4894, 0.9713, 0.4153], ["Si", 0.7901, 0.255, 0.4284], ["Si", 0.466, 0.487, 0.4114], ["Si", 0.7562, 0.782, 0.4161], ["Si", 0.1255, 0.3761, 0.3742], ["Si", 0.3766, 0.1293, 0.3794], ["Si", 0.1267, 0.8707, 0.3765], ["Si", 0.3629, 0.6301, 0.3723], ["Si", 0.6267, 0.3662, 0.381], ["Si", 0.8763, 0.132, 0.3748], ["Si", 0.626, 0.879, 0.37], ["Si", 0.8687, 0.6258, 0.3755], ["Si", 0.002, 0.2509, 0.3324], ["Si", 0.2504, 0.0024, 0.3351], ["Si", 0.0003, 0.7476, 0.3339], ["Si", 0.2465, 0.4998, 0.3316], ["Si", 0.5035, 0.2483, 0.3352], ["Si", 0.7533, 0.0069, 0.3318], ["Si", 0.498, 0.7485, 0.3317], ["Si", 0.7439, 0.4965, 0.3348], ["Si", 0.125, 0.125, 0.2908], ["Si", 0.375, 0.375, 0.2908], ["Si", 0.125, 0.625, 0.2908], ["Si", 0.375, 0.875, 0.2908], ["Si", 0.625, 0.125, 0.2908], ["Si", 0.875, 0.375, 0.2908], ["Si", 0.625, 0.625, 0.2908], ["Si", 0.875, 0.875, 0.2908], ["Si", 0.0, 0.0, 0.2492], ["Si", 0.25, 0.25, 0.2492], ["Si", 0.0, 0.5, 0.2492], ["Si", 0.25, 0.75, 0.2492], ["Si", 0.5, 0.0, 0.2492], ["Si", 0.75, 0.25, 0.2492], ["Si", 0.5, 0.5, 0.2492], ["Si", 0.75, 0.75, 0.2492], ["Si", 0.125, 0.375, 0.2077], ["Si", 0.375, 0.125, 0.2077], ["Si", 0.125, 0.875, 0.2077], ["Si", 0.375, 0.625, 0.2077], ["Si", 0.625, 0.375, 0.2077], ["Si", 0.875, 0.125, 0.2077], ["Si", 0.625, 0.875, 0.2077], ["Si", 0.875, 0.625, 0.2077], ["Si", 0.0, 0.25, 0.1661], ["Si", 0.25, 0.0, 0.1661], ["Si", 0.0, 0.75, 0.1661], ["Si", 0.25, 0.5, 0.1661], ["Si", 0.5, 0.25, 0.1661], ["Si", 0.75, 0.0, 0.1661], ["Si", 0.5, 0.75, 0.1661], ["Si", 0.75, 0.5, 0.1661], ["Si", 0.125, 0.125, 0.1246], ["Si", 0.375, 0.375, 0.1246], ["Si", 0.125, 0.625, 0.1246], ["Si", 0.375, 0.875, 0.1246], ["Si", 0.625, 0.125, 0.1246], ["Si", 0.875, 0.375, 0.1246], ["Si", 0.625, 0.625, 0.1246], ["Si", 0.875, 0.875, 0.1246], ["Si", 0.995, 0.0019, 0.0822], ["Si", 0.2514, 0.2529, 0.0837], ["Si", 0.9936, 0.5017, 0.0817], ["Si", 0.2526, 0.7485, 0.0835], ["Si", 0.5026, 0.9959, 0.0807], ["Si", 0.7574, 0.2466, 0.083], ["Si", 0.5002, 0.4983, 0.0833], ["Si", 0.7457, 0.7546, 0.0796], ["Si", 0.1244, 0.3757, 0.0423], ["Si", 0.3842, 0.1359, 0.0427], ["Si", 0.1254, 0.8741, 0.0438], ["Si", 0.3765, 0.6229, 0.0411], ["Si", 0.635, 0.3763, 0.0443], ["Si", 0.872, 0.1242, 0.037], ["Si", 0.6221, 0.8753, 0.0323], ["Si", 0.8691, 0.6274, 0.0374], ["Si", 0.0297, 0.2326, 0.9986], ["Si", 0.2437, 0.0171, 0.0071], ["Si", 0.0185, 0.7368, 0.9993], ["Si", 0.2221, 0.5247, 0.0022], ["Si", 0.5336, 0.2412, 0.0019], ["Si", 0.7229, 0.029, 0.9896], ["Si", 0.509, 0.7185, 0.9931], ["Si", 0.7269, 0.5108, 0.997], ["O", 0.4368, 0.7234, 0.9489], ["Ho", 0.6551, 0.3183, 0.8292], ["Ho", 0.4799, 0.7382, 0.4848], ["Ho", 0.0085, 0.9537, 0.6962], ["Ho", 0.2351, 0.7483, 0.7996], ["O", 0.5193, 0.4642, 0.7077], ["O", 0.4755, 0.0419, 0.7462], ["N", 0.124, 0.2895, 0.8439], ["N", 0.5689, 0.8709, 0.6747], ["O", 0.7412, 0.8147, 0.5988], ["N", 0.0865, 0.8709, 0.5772], ["O", 0.569, 0.5512, 0.8794], ["O", 0.0593, 0.7575, 0.6772], ["Ho", 0.8095, 0.0569, 0.771], ["Ho", 0.0097, 0.5875, 0.7146], ["N", 0.998, 0.1175, 0.7425], ["Ho", 0.0127, 0.2123, 0.4871], ["O", 0.8855, 0.9672, 0.6478], ["Ho", 0.1506, 0.3707, 0.9111], ["Ho", 0.761, 0.8096, 0.6652], ["N", 0.6929, 0.4763, 0.5177], ["Ho", 0.8414, 0.7782, 0.802], ["N", 0.7982, 0.3155, 0.5979], ["O", 0.2638, 0.4785, 0.957], ["O", 0.5336, 0.9964, 0.4632], ["N", 0.3639, 0.4262, 0.6254], ["O", 0.6769, 0.679, 0.7815], ["Ho", 0.7591, 0.9913, 0.8756], ["O", 0.2557, 0.0077, 0.5239], ["N", 0.8168, 0.4146, 0.8609], ["Ho", 0.4239, 0.6089, 0.5954], ["Ho", 0.5095, 0.2492, 0.7453], ["Ho", 0.7521, 0.9655, 0.4862], ["O", 0.7699, 0.452, 0.9529], ["O", 0.5351, 0.5647, 0.4492], ["Ho", 0.8899, 0.9626, 0.5785], ["N", 0.7814, 0.1753, 0.4729], ["N", 0.0308, 0.4167, 0.6755], ["N", 0.3596, 0.4017, 0.4396], ["Ho", 0.2719, 0.7763, 0.6929], ["Ho", 0.5062, 0.6394, 0.8211], ["O", 0.9823, 0.792, 0.9544], ["Ho", 0.8341, 0.4716, 0.6402], ["N", 0.3595, 0.5255, 0.5348], ["O", 0.9089, 0.4649, 0.7613], ["O", 0.4823, 0.3294, 0.9646], ["Ho", 0.7494, 0.5432, 0.4601], ["Ho", 0.5003, 0.4238, 0.5005], ["Ho", 0.3288, 0.8679, 0.9082], ["N", 0.0103, 0.2696, 0.9495], ["N", 0.2265, 0.9831, 0.6948], ["O", 0.3102, 0.5485, 0.8122], ["O", 0.6499, 0.9396, 0.8096], ["Ho", 0.5705, 0.9149, 0.5875], ["N", 0.4668, 0.2465, 0.5326], ["O", 0.4319, 0.0177, 0.8846], ["O", 0.9116, 0.6033, 0.596], ["Ho", 0.4302, 0.0278, 0.6748], ["Ho", 0.0146, 0.999, 0.942], ["O", 0.8997, 0.9694, 0.8219], ["O", 0.4623, 0.2067, 0.8137], ["Ho", 0.21, 0.1089, 0.7492], ["O", 0.4537, 0.2248, 0.6797], ["N", 0.6711, 0.1777, 0.8794], ["O", 0.3809, 0.788, 0.8455], ["O", 0.8229, 0.8828, 0.736], ["Ho", 0.2042, 0.5217, 0.4878], ["O", 0.2917, 0.9632, 0.9647], ["Ho", 0.0004, 0.2921, 0.5847], ["Ho", 0.5562, 0.377, 0.6489], ["Ho", 0.756, 0.5716, 0.8967], ["Ho", 0.0219, 0.7328, 0.8866], ["O", 0.5297, 0.7533, 0.5496], ["O", 0.6119, 0.6045, 0.9796], ["O", 0.6915, 0.0303, 0.5494], ["O", 0.2334, 0.9854, 0.801], ["O", 0.7426, 0.3655, 0.6914], ["O", 0.8088, 0.6245, 0.6942], ["Ho", 0.0958, 0.8796, 0.5072], ["Ho", 0.4976, 0.1812, 0.913], ["O", 0.0334, 0.5604, 0.4543], ["Ho", 0.2402, 0.3272, 0.6661], ["O", 0.8952, 0.8691, 0.5177], ["O", 0.1218, 0.6309, 0.9904], ["O", 0.5364, 0.4486, 0.789], ["O", 0.2837, 0.7059, 0.631], ["Ho", 0.5756, 0.8482, 0.7435], ["N", 0.246, 0.7281, 0.472], ["N", 0.8878, 0.3755, 0.4383], ["O", 0.0558, 0.5348, 0.8879], ["O", 0.0261, 0.6938, 0.815], ["O", 0.0359, 0.0234, 0.4576], ["O", 0.8217, 0.7539, 0.8713], ["O", 0.1176, 0.37, 0.5308], ["O", 0.863, 0.8913, 0.4256], ["Ho", 0.3651, 0.5263, 0.746], ["O", 0.1259, 0.1084, 0.9934], ["O", 0.6251, 0.5527, 0.6148], ["O", 0.7962, 0.981, 0.9486], ["N", 0.6903, 0.7555, 0.4625], ["O", 0.7153, 0.2395, 0.7696], ["O", 0.4032, 0.003, 0.609], ["O", 0.9272, 0.095, 0.891], ["Ho", 0.914, 0.3007, 0.7207], ["Ho", 0.3038, 0.339, 0.5666], ["Ho", 0.4479, 0.0023, 0.8181], ["Ho", 0.7323, 0.6343, 0.5644], ["Ho", 0.8303, 0.2718, 0.9142], ["Ho", 0.9925, 0.4531, 0.8275], ["O", 0.3011, 0.312, 0.7469], ["Ho", 0.0851, 0.7033, 0.6118], ["Ho", 0.4487, 0.4992, 0.9316], ["O", 0.3921, 0.857, 0.4258], ["O", 0.3672, 0.3514, 0.8909], ["Ho", 0.3164, 0.3452, 0.8253], ["O", 0.1851, 0.223, 0.6118], ["O", 0.2151, 0.2172, 0.4604], ["O", 0.1929, 0.6341, 0.7363], ["Ho", 0.2148, 0.0249, 0.5884], ["Ho", 0.696, 0.5136, 0.7385], ["N", 0.6176, 0.1366, 0.9747], ["Ho", 0.3803, 0.1177, 0.4909], ["Ho", 0.074, 0.0632, 0.8436], ["N", 0.1263, 0.9114, 0.8898], ["N", 0.4108, 0.7356, 0.7566], ["Ho", 0.7099, 0.2404, 0.5419], ["N", 0.9765, 0.1332, 0.5473]]}, "structure_after_r2scan": {"lattice_angstrom": [[10.88, 0.0, 0.0], [0.0, 10.88, 0.0], [0.0, 0.0, 32.74]], "sites_fractional": [["Si", 0.9795, 0.9792, 0.4139], ["Si", 0.267, 0.2839, 0.4183], ["Si", 0.9817, 0.4795, 0.4166], ["Si", 0.272, 0.7624, 0.4235], ["Si", 0.4884, 0.9713, 0.4162], ["Si", 0.7858, 0.2537, 0.4269], ["Si", 0.4708, 0.4806, 0.4121], ["Si", 0.7534, 0.7798, 0.4176], ["Si", 0.1249, 0.378, 0.3738], ["Si", 0.3729, 0.1254, 0.3792], ["Si", 0.1273, 0.8666, 0.378], ["Si", 0.3685, 0.6284, 0.3739], ["Si", 0.6259, 0.3621, 0.3801], ["Si", 0.8771, 0.1307, 0.3747], ["Si", 0.6258, 0.8781, 0.3709], ["Si", 0.8684, 0.6251, 0.3769], ["Si", 0.002, 0.2506, 0.3321], ["Si", 0.2477, 0.9995, 0.3351], ["Si", 0.9995, 0.7464, 0.3342], ["Si", 0.2486, 0.5016, 0.3318], ["Si", 0.5008, 0.2455, 0.3347], ["Si", 0.753, 0.0054, 0.3319], ["Si", 0.4984, 0.7489, 0.3319], ["Si", 0.7444, 0.4961, 0.335], ["Si", 0.125, 0.125, 0.2908], ["Si", 0.375, 0.375, 0.2908], ["Si", 0.125, 0.625, 0.2908], ["Si", 0.375, 0.875, 0.2908], ["Si", 0.625, 0.125, 0.2908], ["Si", 0.875, 0.375, 0.2908], ["Si", 0.625, 0.625, 0.2908], ["Si", 0.875, 0.875, 0.2908], ["Si", 0.0, 0.0, 0.2492], ["Si", 0.25, 0.25, 0.2492], ["Si", 0.0, 0.5, 0.2492], ["Si", 0.25, 0.75, 0.2492], ["Si", 0.5, 0.0, 0.2492], ["Si", 0.75, 0.25, 0.2492], ["Si", 0.5, 0.5, 0.2492], ["Si", 0.75, 0.75, 0.2492], ["Si", 0.125, 0.375, 0.2077], ["Si", 0.375, 0.125, 0.2077], ["Si", 0.125, 0.875, 0.2077], ["Si", 0.375, 0.625, 0.2077], ["Si", 0.625, 0.375, 0.2077], ["Si", 0.875, 0.125, 0.2077], ["Si", 0.625, 0.875, 0.2077], ["Si", 0.875, 0.625, 0.2077], ["Si", 0.0, 0.25, 0.1661], ["Si", 0.25, 0.0, 0.1661], ["Si", 0.0, 0.75, 0.1661], ["Si", 0.25, 0.5, 0.1661], ["Si", 0.5, 0.25, 0.1661], ["Si", 0.75, 0.0, 0.1661], ["Si", 0.5, 0.75, 0.1661], ["Si", 0.75, 0.5, 0.1661], ["Si", 0.125, 0.125, 0.1246], ["Si", 0.375, 0.375, 0.1246], ["Si", 0.125, 0.625, 0.1246], ["Si", 0.375, 0.875, 0.1246], ["Si", 0.625, 0.125, 0.1246], ["Si", 0.875, 0.375, 0.1246], ["Si", 0.625, 0.625, 0.1246], ["Si", 0.875, 0.875, 0.1246], ["Si", 0.9947, 0.0023, 0.0817], ["Si", 0.2528, 0.2517, 0.0835], ["Si", 0.995, 0.5008, 0.0815], ["Si", 0.2514, 0.7491, 0.0831], ["Si", 0.5024, 0.9959, 0.0802], ["Si", 0.7575, 0.2462, 0.0829], ["Si", 0.5001, 0.4985, 0.0832], ["Si", 0.7459, 0.7535, 0.0793], ["Si", 0.126, 0.3741, 0.042], ["Si", 0.383, 0.1344, 0.0412], ["Si", 0.1237, 0.8742, 0.0428], ["Si", 0.3759, 0.6228, 0.0409], ["Si", 0.6334, 0.3747, 0.0442], ["Si", 0.8729, 0.1262, 0.0357], ["Si", 0.6233, 0.8749, 0.0316], ["Si", 0.8695, 0.6259, 0.0369], ["Si", 0.0306, 0.236, 0.997], ["Si", 0.2397, 0.0173, 0.0055], ["Si", 0.0194, 0.7337, 0.9982], ["Si", 0.2242, 0.5233, 0.0017], ["Si", 0.535, 0.239, 0.0009], ["Si", 0.7257, 0.0276, 0.9889], ["Si", 0.5079, 0.7176, 0.993], ["Si", 0.7254, 0.5089, 0.9969], ["O", 0.4386, 0.7254, 0.9482], ["Ho", 0.6605, 0.3184, 0.829], ["Ho", 0.4746, 0.7109, 0.4902], ["Ho", 0.0122, 0.951, 0.6979], ["Ho", 0.2438, 0.7422, 0.799], ["O", 0.5254, 0.4578, 0.7091], ["O", 0.4842, 0.0416, 0.7465], ["N", 0.1285, 0.2914, 0.844], ["N", 0.5814, 0.8756, 0.6754], ["O", 0.7482, 0.812, 0.5987], ["N", 0.0909, 0.8774, 0.5768], ["O", 0.574, 0.5527, 0.8792], ["O", 0.0653, 0.7569, 0.68], ["Ho", 0.8141, 0.0554, 0.7714], ["Ho", 0.0142, 0.586, 0.7172], ["N", 0.0019, 0.1174, 0.7432], ["Ho", 0.0006, 0.2074, 0.483], ["O", 0.8969, 0.9577, 0.6474], ["Ho", 0.1557, 0.3744, 0.9103], ["Ho", 0.7698, 0.8056, 0.6647], ["N", 0.6972, 0.4721, 0.5199], ["Ho", 0.8433, 0.7807, 0.8022], ["N", 0.8108, 0.3277, 0.5991], ["O", 0.2687, 0.4786, 0.9563], ["O", 0.5358, 0.0147, 0.4617], ["N", 0.3694, 0.4238, 0.6254], ["O", 0.6802, 0.6799, 0.7811], ["Ho", 0.7664, 0.9941, 0.8763], ["O", 0.2493, 0.0068, 0.5214], ["N", 0.8227, 0.413, 0.8614], ["Ho", 0.4259, 0.6074, 0.5962], ["Ho", 0.512, 0.2475, 0.7461], ["Ho", 0.7453, 0.9645, 0.487], ["O", 0.767, 0.451, 0.9523], ["O", 0.5446, 0.5489, 0.451], ["Ho", 0.8927, 0.9622, 0.5773], ["N", 0.783, 0.1706, 0.4712], ["N", 0.0364, 0.4148, 0.679], ["N", 0.3626, 0.3954, 0.4392], ["Ho", 0.2734, 0.7711, 0.694], ["Ho", 0.513, 0.6384, 0.8212], ["O", 0.984, 0.7864, 0.9527], ["Ho", 0.8504, 0.4693, 0.644], ["N", 0.3766, 0.5268, 0.5322], ["O", 0.9117, 0.4634, 0.7626], ["O", 0.4857, 0.3272, 0.9632], ["Ho", 0.7538, 0.5438, 0.4631], ["Ho", 0.5108, 0.4067, 0.5013], ["Ho", 0.3323, 0.868, 0.9072], ["N", 0.0146, 0.2839, 0.9488], ["N", 0.2328, 0.9779, 0.6979], ["O", 0.3195, 0.5491, 0.8121], ["O", 0.656, 0.9372, 0.8082], ["Ho", 0.5776, 0.9104, 0.5891], ["N", 0.4441, 0.2392, 0.5316], ["O", 0.4366, 0.0177, 0.8846], ["O", 0.9155, 0.6102, 0.6012], ["Ho", 0.4329, 0.0239, 0.6762], ["Ho", 0.0193, 0.9893, 0.9416], ["O", 0.9028, 0.9725, 0.8225], ["O", 0.4685, 0.2074, 0.814], ["Ho", 0.2123, 0.1106, 0.7501], ["O", 0.4489, 0.2233, 0.6798], ["N", 0.678, 0.177, 0.8786], ["O", 0.3878, 0.7887, 0.844], ["O", 0.8365, 0.883, 0.7367], ["Ho", 0.2108, 0.5104, 0.4854], ["O", 0.2836, 0.9615, 0.9626], ["Ho", 0.0089, 0.2972, 0.5831], ["Ho", 0.5621, 0.3781, 0.6501], ["Ho", 0.759, 0.57, 0.8968], ["Ho", 0.0248, 0.7316, 0.8842], ["O", 0.5316, 0.7481, 0.5533], ["O", 0.6089, 0.6013, 0.9798], ["O", 0.695, 0.029, 0.5512], ["O", 0.2412, 0.9953, 0.8023], ["O", 0.7486, 0.3646, 0.6926], ["O", 0.8132, 0.6238, 0.6962], ["Ho", 0.0995, 0.8739, 0.5065], ["Ho", 0.5043, 0.1819, 0.9118], ["O", 0.0349, 0.5521, 0.4563], ["Ho", 0.2512, 0.319, 0.6646], ["O", 0.9, 0.8772, 0.5172], ["O", 0.1233, 0.6285, 0.9894], ["O", 0.5431, 0.4502, 0.7893], ["O", 0.2823, 0.7002, 0.632], ["Ho", 0.5806, 0.8476, 0.7439], ["N", 0.2515, 0.718, 0.4732], ["N", 0.8862, 0.372, 0.4383], ["O", 0.0665, 0.537, 0.8857], ["O", 0.0297, 0.6969, 0.8136], ["O", 0.0381, 0.0195, 0.4581], ["O", 0.8261, 0.7489, 0.8701], ["O", 0.125, 0.3807, 0.5333], ["O", 0.8581, 0.8924, 0.427], ["Ho", 0.3719, 0.524, 0.7463], ["O", 0.1222, 0.1088, 0.9905], ["O", 0.6205, 0.5529, 0.6178], ["O", 0.7989, 0.9789, 0.9475], ["N", 0.6879, 0.7517, 0.464], ["O", 0.7198, 0.238, 0.7706], ["O", 0.4065, 0.9914, 0.6111], ["O", 0.9344, 0.0946, 0.8923], ["Ho", 0.918, 0.3007, 0.7226], ["Ho", 0.3048, 0.3438, 0.5657], ["Ho", 0.4528, 0.0038, 0.8181], ["Ho", 0.7335, 0.6221, 0.5689], ["Ho", 0.8356, 0.2728, 0.9145], ["Ho", 0.9971, 0.452, 0.8284], ["O", 0.3096, 0.3099, 0.7498], ["Ho", 0.0852, 0.7148, 0.6143], ["Ho", 0.4533, 0.4974, 0.9317], ["O", 0.3959, 0.8557, 0.4302], ["O", 0.3756, 0.352, 0.8899], ["Ho", 0.3211, 0.3451, 0.8254], ["O", 0.1891, 0.2195, 0.6102], ["O", 0.2036, 0.2254, 0.4598], ["O", 0.1975, 0.6295, 0.7379], ["Ho", 0.2293, 0.0246, 0.5859], ["Ho", 0.7017, 0.5117, 0.7394], ["N", 0.6202, 0.1349, 0.9736], ["Ho", 0.3688, 0.1181, 0.487], ["Ho", 0.0778, 0.062, 0.8441], ["N", 0.1294, 0.9088, 0.8884], ["N", 0.4153, 0.733, 0.7547], ["Ho", 0.7408, 0.2344, 0.5436], ["N", 0.9461, 0.1533, 0.545]]}, "definitions": "The barrier for holes is the channel's valence edge less the insulator's, and that for electrons is the insulator's conduction edge less the channel's. By our own rule, the glass's valence edge passes over one filled level for every 20 anions, which in oxides usually puts it 0.2 to 0.7 eV under the highest, and with nitrogen can put it further. Its conduction edge passes over up to as many empty levels that are spread over fewer than ten atoms.", "run_times": ["r²SCAN and HSE06 on the channel's crystal in our DFT code (8 atoms): 26 s on 16 vCPUs (Intel Xeon).", "melt, quench and vibrations of the glass with PET-MAD, 6 runs (99 atoms): 2,277 to 2,701 s each on 4 vCPUs (AMD EPYC).", "r²SCAN relaxation of the glass in our DFT code, 6 runs (99 atoms): 150 to 256 s each on 16 vCPUs (AMD EPYC, Intel Xeon).", "levels of the glass in our DFT code, once with HSE06 and twice with dielectric-dependent PBE0, 6 runs (99 atoms): 302 to 2,046 s each on 16 vCPUs (AMD EPYC, Intel Xeon).", "melt and quench of the insulator on the channel with PET-MAD, 10 runs (215 atoms): 451 to 3,011 s each on 16 vCPUs (AMD EPYC, Intel Xeon).", "r²SCAN relaxation of the stack in our DFT code, 10 runs (215 atoms): 160 to 277 s each on 16 vCPUs (AMD EPYC, Intel Xeon)."]}